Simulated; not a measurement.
{"series": "Ga on In in InAs", "what_changes": "the dopant's concentration, and with it the shape of its ordered array", "about": "These values are gathered from the members' own records, and the series may have further members that aren't given here. A pair of members is compared in the methods that have both. The methods disagree on it if two put it in opposite orders, each by more than any stated margin, and it's otherwise too close to tell if one is within that margin. Signs are counted likewise. A percentage is null where the mean size is within the margin. Agreement between methods doesn't show that they're right.", "quantities": [{"quantity": "free electrons for each dopant, with holes negative", "methods_and_checks": ["Plane-wave PAW calculations in VASP 6.6.1 (our patched build) of ordered supercells with the undoped lattice, on r²SCAN's structures (with rVV10 in a layered host), with no spin–orbit coupling. Our own script unfolds their bands onto the host's."], "members": [{"member": "1.56% of the In sites (2.8×10²⁰ cm⁻³)", "r²SCAN": 0.0, "TASK": 0.0, "LAK": 0.0}, {"member": "3.12% of the In sites (5.6×10²⁰ cm⁻³)", "HSE06": 0.0, "r²SCAN": 0.0, "TASK": 0.0, "LAK": 0.0}, {"member": "6.25% of the In sites (1.1×10²¹ cm⁻³)", "HSE06": 0.0, "r²SCAN": 0.0, "TASK": 0.0, "LAK": 0.0}], "agreement": {"margin": 0.15, "all methods": {"on_each_member's_sign": {"agree": 0, "disagree": 0, "too_close_to_tell": 3}, "on_each_pair's_order": {"agree": 0, "disagree": 0, "too_close_to_tell": 3}}, "TASK against r²SCAN": {"on_each_member's_sign": {"agree": 0, "disagree": 0, "too_close_to_tell": 3}, "on_each_pair's_order": {"agree": 0, "disagree": 0, "too_close_to_tell": 3}, "mean_difference": 0.0, "mean_absolute_difference_as_percent_of_the_mean_size": null, "mean_absolute_difference_in_changes_between_members_as_percent_of_their_mean_size": null}, "LAK against r²SCAN": {"on_each_member's_sign": {"agree": 0, "disagree": 0, "too_close_to_tell": 3}, "on_each_pair's_order": {"agree": 0, "disagree": 0, "too_close_to_tell": 3}, "mean_difference": 0.0, "mean_absolute_difference_as_percent_of_the_mean_size": null, "mean_absolute_difference_in_changes_between_members_as_percent_of_their_mean_size": null}, "HSE06 against r²SCAN": {"on_each_member's_sign": {"agree": 0, "disagree": 0, "too_close_to_tell": 2}, "on_each_pair's_order": {"agree": 0, "disagree": 0, "too_close_to_tell": 1}, "mean_difference": 0.0, "mean_absolute_difference_as_percent_of_the_mean_size": null, "mean_absolute_difference_in_changes_between_members_as_percent_of_their_mean_size": null}}}, {"quantity": "the gap between the cell's own filled and empty bands, at the undoped lattice, in eV"}, {"quantity": "the change in the gap between the host's band edges, at the undoped lattice, in eV", "methods_and_checks": ["Plane-wave PAW calculations in VASP 6.6.1 (our patched build) of ordered supercells with the undoped lattice, on r²SCAN's structures (with rVV10 in a layered host), with no spin–orbit coupling. Our own script unfolds their bands onto the host's. None of these functionals has the carriers' dynamical screening, which narrows a real doped crystal's gap, and only the hybrid has part of their exchange. The gap's narrowing by carriers missed our check: for Si in β-Ga₂O₃ and Zn in GaAs, HSE06 gave only about 12% of that inferred from measurements, and the meta-GGAs about 5%. For 11 isovalent dopants in tetrahedral hosts and In₂O₃, HSE06's change of gap, with the lattice free, always had the measured sign, and a median error of 0.02 eV, or 18% (15 to 34% in the meta-GGAs). It missed our check on the differences between one host's dopants. The array's shape matters. For 147 dopants in two shapes of cell, scaled to one concentration, r²SCAN's change of gap differed by a median of 0.012 eV (28% of it), and for one in ten by over 0.04 eV, or more than its own size. The edges are the host's own, at Γ and at Γ, and each is the mean of any states that the dopant splits, at one k-point of the cell. Its own states, a split-off one or another valley may lie further into the gap."], "members": [{"member": "1.56% of the In sites (2.8×10²⁰ cm⁻³)", "r²SCAN": -0.014, "TASK": -0.015, "LAK": -0.016}, {"member": "3.12% of the In sites (5.6×10²⁰ cm⁻³)", "HSE06": -0.025, "r²SCAN": -0.026, "TASK": -0.029, "LAK": -0.031}, {"member": "6.25% of the In sites (1.1×10²¹ cm⁻³)", "HSE06": -0.046, "r²SCAN": -0.048, "TASK": -0.054, "LAK": -0.057}], "agreement": {"margin": 0.01, "all methods": {"on_each_member's_sign": {"agree": 3, "disagree": 0}, "on_each_pair's_order": {"agree": 3, "disagree": 0}}, "TASK against r²SCAN": {"on_each_member's_sign": {"agree": 3, "disagree": 0}, "on_each_pair's_order": {"agree": 3, "disagree": 0}, "mean_difference": -0.00333, "mean_absolute_difference_as_percent_of_the_mean_size": 11.4, "mean_absolute_difference_in_changes_between_members_as_percent_of_their_mean_size": 14.7}, "LAK against r²SCAN": {"on_each_member's_sign": {"agree": 3, "disagree": 0}, "on_each_pair's_order": {"agree": 3, "disagree": 0}, "mean_difference": -0.00533, "mean_absolute_difference_as_percent_of_the_mean_size": 18.2, "mean_absolute_difference_in_changes_between_members_as_percent_of_their_mean_size": 20.6}, "HSE06 against r²SCAN": {"on_each_member's_sign": {"agree": 2, "disagree": 0}, "on_each_pair's_order": {"agree": 1, "disagree": 0}, "mean_difference": 0.0015, "mean_absolute_difference_as_percent_of_the_mean_size": 4.1, "mean_absolute_difference_in_changes_between_members_as_percent_of_their_mean_size": 4.5}}}, {"quantity": "the change in the gap once the lattice is free, in eV", "methods_and_checks": ["Plane-wave PAW calculations in VASP 6.6.1 (our patched build) of ordered supercells with the undoped lattice, on r²SCAN's structures (with rVV10 in a layered host), with no spin–orbit coupling. Our own script unfolds their bands onto the host's. None of these functionals has the carriers' dynamical screening, which narrows a real doped crystal's gap, and only the hybrid has part of their exchange. The gap's narrowing by carriers missed our check: for Si in β-Ga₂O₃ and Zn in GaAs, HSE06 gave only about 12% of that inferred from measurements, and the meta-GGAs about 5%. For 11 isovalent dopants in tetrahedral hosts and In₂O₃, HSE06's change of gap, with the lattice free, always had the measured sign, and a median error of 0.02 eV, or 18% (15 to 34% in the meta-GGAs). It missed our check on the differences between one host's dopants. The array's shape matters. For 147 dopants in two shapes of cell, scaled to one concentration, r²SCAN's change of gap differed by a median of 0.012 eV (28% of it), and for one in ten by over 0.04 eV, or more than its own size. The edges are the host's own, at Γ and at Γ, and each is the mean of any states that the dopant splits, at one k-point of the cell. Its own states, a split-off one or another valley may lie further into the gap. To that is added the undoped host's change of gap, in r²SCAN, under the strain that would free the doped cell."], "members": [{"member": "1.56% of the In sites (2.8×10²⁰ cm⁻³)", "r²SCAN": 0.004, "TASK": 0.003, "LAK": 0.002}, {"member": "3.12% of the In sites (5.6×10²⁰ cm⁻³)", "HSE06": 0.012, "r²SCAN": 0.011, "TASK": 0.007, "LAK": 0.006}, {"member": "6.25% of the In sites (1.1×10²¹ cm⁻³)", "HSE06": 0.026, "r²SCAN": 0.025, "TASK": 0.019, "LAK": 0.016}], "agreement": {"margin": 0.01, "all methods": {"on_each_member's_sign": {"agree": 1, "disagree": 0, "too_close_to_tell": 2}, "on_each_pair's_order": {"agree": 1, "disagree": 0, "too_close_to_tell": 2}}, "TASK against r²SCAN": {"on_each_member's_sign": {"agree": 1, "disagree": 0, "too_close_to_tell": 2}, "on_each_pair's_order": {"agree": 2, "disagree": 0, "too_close_to_tell": 1}, "mean_difference": -0.00367, "mean_absolute_difference_as_percent_of_the_mean_size": 27.5, "mean_absolute_difference_in_changes_between_members_as_percent_of_their_mean_size": 23.8}, "LAK against r²SCAN": {"on_each_member's_sign": {"agree": 1, "disagree": 0, "too_close_to_tell": 2}, "on_each_pair's_order": {"agree": 1, "disagree": 0, "too_close_to_tell": 2}, "mean_difference": -0.00533, "mean_absolute_difference_as_percent_of_the_mean_size": 40.0, "mean_absolute_difference_in_changes_between_members_as_percent_of_their_mean_size": 33.3}, "HSE06 against r²SCAN": {"on_each_member's_sign": {"agree": 2, "disagree": 0}, "on_each_pair's_order": {"agree": 1, "disagree": 0}, "mean_difference": 0.001, "mean_absolute_difference_as_percent_of_the_mean_size": 5.6, "mean_absolute_difference_in_changes_between_members_as_percent_of_their_mean_size": 0.0}}}, {"quantity": "the lattice's mean linear strain over the dopants' density, in Å³", "methods_and_checks": ["r²SCAN in VASP 6.6.1 (our patched build): the stress of an ordered supercell, relaxed at the undoped lattice, over the host's stiffness. Against measured lattices, for 17 dopants in Si, Ge, diamond, GaAs, GaSb and two oxides, the median error in the strain over the dopants' density was 0.25 Å³, or 9%, with every sign right, which passed our check. In those oxides, Nb's in SrTiO₃ was 1% too large, and Sn's in In₂O₃ 37% too small. It has no layered host."], "members": [{"member": "1.56% of the In sites (2.8×10²⁰ cm⁻³)", "r²SCAN": -3.89}, {"member": "3.12% of the In sites (5.6×10²⁰ cm⁻³)", "r²SCAN": -4.0}, {"member": "6.25% of the In sites (1.1×10²¹ cm⁻³)", "r²SCAN": -3.97}]}]}